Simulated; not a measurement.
{"material": "amorphous SiO₂/largely crystalline HfO₂ with an oxide layer of Pm", "family": "dipole layers between amorphous silica and largely crystalline hafnia", "design": {"dopant": "Pm", "codopant": null, "share": 50}, "added_cations_1e14_per_cm2": {"Pm": 7.26}, "method": "Learned potentials made this structure. NEP89 quenched the two films, and PET-MAD relaxed them, and then, with every mass set to 25 u, melted the middle of the stack at 5000 K, held it at 3200 K for 4.5 ps, cooled it to 1400 K in 9 ps and then to 100 K, and relaxed it. r²SCAN in our DFT code at 500 eV (PAW, Γ point, dipole correction) then relaxed it for up to 12 steps, towards 0.12 eV/Å. Atoms tagged 0 stayed where the potentials put them, and those tagged 2 moved as one body. The undoped stacks' and crystalline oxides' values were calculated beforehand in our DFT code, with the same PAW files. A threshold shift is the vacuum step of a blank, which is the same stack with a layer of HfO₂, less this stack's. The learned potential is poor for open 4f shells, so it melted La in place of Pm, and only the DFT relaxation tells the two apart. There Pm is trivalent, with its 4f electrons held in the core, so their levels are left out of the gap.", "check_against_measurements": "This method missed its check: for six elements, differences between mean shifts were 0.32 V off, where 0.25 was allowed and predicting no change gives 0.44. That supports a large change's direction, and not its size. The other quantities are unchecked. No measured shift was compared for Pm.", "limits": "There is no silicon channel, gate metal or fixed charge, and the layer was put at the interface by hand. The potentials have no explicit long-range electrostatics. PET-MAD's energies favour large dipoles more than r²SCAN's do, so it probably exaggerates differences between layers. The slab's free faces can set its gap. The melt's height is fixed by an assumed volume for each oxide, which the added thickness mostly repeats.", "note": "This is one small glass. Its step scatters from glass to glass by 0.6 to 1.2 V, depending on the layer, so only the mean of many is a prediction. A state's shares are as our DFT code divides it among the atoms, and another division would give other shares.", "caution": "Some of these results are doubtful; see the notes after them.", "zero_of_the_shifts": "The blank only adds HfO₂ to HfO₂, which should shift nothing, yet its vacuum step lies 0.26 ± 0.05 V from that of the stack with no layer, for an unknown cause. So the zero of these shifts is unsure by about that much, and those from the blank were mostly more negative than the measured ones.", "threshold_shift_of_all_cells_V": {"mean": -0.532, "standard_error": 0.08, "cells": 127, "mean_from_the_stack_with_no_layer": -0.267}, "r2SCAN": {"vacuum_step_hafnia_less_silica_eV": -1.371, "slab_gap_eV": 3.779, "highest_filled_state_shares": {"O": 0.96, "Si": 0.0, "Hf": 0.02, "Pm": 0.02}, "lowest_empty_state_shares": {"O": 0.4, "Si": 0.0, "Hf": 0.59, "Pm": 0.0}, "threshold_shift_V": -0.304, "largest_force_left_eV_per_angstrom": 0.077, "dopants": {"Pm": {"effective_coordination_number": 5.12, "oxygen_bond_angstrom": 2.345, "share_of_its_oxygens_on_Si": 0.61, "share_of_its_oxygens_on_Hf": 0.57}}, "Si_O_Si_bridges": 37, "oxygens_on_one_Si": 22, "O_O_bonds": 0}, "structure_from_the_learned_potentials": {"cell_angstrom": [10.5, 10.5, 30.0], "elements": "O O O Si O O O Si Si Si O O O O Si O O O O O O O O O O Si Si O O O Si Si O Si O O Si O O O Si Si Si O Si O O Si O O O O O O O O Si O Si O O Si Si O Si O Si Si O Si O O O Hf O O Hf O O Hf O O O Hf O O Hf Hf Hf O O Hf Hf O O O Hf Hf O O O O O O O Hf O Hf Hf Hf O O O O O O O Hf O O Hf O O Hf O Hf O O O Hf Hf O Hf O O O O O O O O Hf Hf O O Pm Pm Pm O O Pm O O Pm O O Pm O Pm O O O Pm O", "tags": "10011101101011011000001010011010111000100000101001110010001011000011011122122111111212222111221121222212211112121222111122112111111121211222212111111111111111111111", "positions_angstrom": [[9.378, 10.085, 15.568], [8.244, 7.063, 5.452], [1.873, 1.411, 7.271], [1.113, 2.836, 19.12], [1.374, 2.288, 17.609], [2.633, 6.341, 10.366], [1.326, 9.439, 7.54], [7.473, 5.709, 11.264], [9.715, 2.589, 9.876], [7.905, 9.722, 8.747], [2.827, 6.629, 18.505], [9.821, 8.393, 6.73], [6.217, 6.51, 11.862], [2.1, 2.138, 20.186], [4.308, 3.884, 6.66], [1.079, 3.3, 15.105], [5.038, 3.541, 10.815], [9.495, 9.501, 9.077], [7.973, 9.884, 5.537], [5.726, 4.216, 5.937], [7.394, 2.097, 5.804], [3.8, 10.243, 7.766], [3.252, 4.612, 14.512], [7.485, 3.846, 7.854], [7.43, 5.889, 9.642], [7.238, 3.66, 6.241], [0.405, 1.994, 7.021], [0.402, 2.391, 10.971], [8.865, 6.276, 11.855], [1.698, 5.361, 8.007], [0.112, 9.108, 15.985], [2.68, 9.256, 8.388], [2.51, 3.77, 10.23], [1.5, 3.508, 11.445], [8.506, 1.668, 10.346], [7.784, 0.582, 7.867], [1.443, 4.853, 6.477], [3.001, 4.612, 5.966], [3.364, 2.112, 15.203], [8.394, 4.509, 5.462], [8.338, 4.94, 8.712], [3.43, 1.327, 7.661], [1.965, 6.646, 8.946], [0.536, 7.417, 9.003], [7.671, 0.616, 11.249], [4.382, 4.26, 8.264], [9.344, 4.157, 9.713], [0.031, 8.687, 8.133], [7.431, 8.528, 7.709], [2.64, 9.46, 10.01], [8.576, 10.414, 12.35], [5.908, 0.104, 15.705], [0.649, 3.451, 6.384], [0.347, 5.81, 5.673], [6.486, 1.55, 11.889], [4.195, 2.248, 6.573], [9.213, 5.822, 5.988], [9.158, 5.789, 7.615], [6.127, 3.154, 11.969], [9.852, 1.128, 6.14], [0.715, 7.414, 12.354], [2.512, 3.15, 14.272], [8.248, 0.815, 6.313], [3.086, 7.684, 8.328], [8.273, 8.459, 6.294], [10.147, 2.132, 8.416], [10.341, 6.073, 12.472], [3.961, 3.422, 9.62], [3.798, 1.894, 9.133], [3.944, 7.281, 17.437], [0.686, 4.824, 11.852], [7.41, 4.118, 11.64], [9.04, 1.138, 22.272], [5.117, 9.974, 22.973], [7.568, 2.571, 20.107], [3.843, 2.832, 24.17], [5.316, 6.295, 22.66], [10.132, 10.377, 20.276], [9.395, 8.031, 21.914], [3.262, 5.018, 20.278], [10.064, 2.783, 19.626], [8.892, 3.992, 21.978], [2.064, 6.46, 21.121], [2.736, 7.857, 23.917], [5.831, 3.691, 16.798], [0.948, 4.508, 22.477], [5.21, 2.762, 22.63], [7.67, 1.095, 23.808], [0.279, 6.504, 22.46], [7.425, 9.759, 19.474], [5.757, 3.515, 13.491], [8.476, 0.977, 19.342], [2.496, 4.511, 23.78], [3.297, 9.812, 24.365], [6.857, 7.277, 15.696], [6.967, 7.18, 21.535], [10.378, 2.706, 22.737], [0.653, 9.731, 18.685], [5.916, 8.243, 23.462], [6.765, 6.082, 24.158], [3.702, 4.415, 22.135], [6.231, 4.48, 22.253], [4.419, 1.368, 18.266], [8.63, 9.616, 23.771], [1.042, 8.452, 23.007], [5.974, 2.88, 18.779], [7.241, 1.521, 17.798], [6.331, 8.146, 19.871], [9.893, 4.613, 15.752], [7.891, 7.716, 23.332], [1.552, 4.44, 19.075], [9.039, 2.765, 24.29], [2.537, 9.942, 19.372], [1.365, 2.841, 24.342], [1.467, 6.266, 24.221], [1.02, 0.849, 22.802], [4.802, 9.581, 20.734], [8.695, 4.348, 19.937], [4.987, 2.467, 20.575], [4.671, 6.525, 20.443], [10.128, 9.945, 22.209], [3.77, 7.885, 22.259], [9.303, 5.194, 17.763], [3.79, 0.924, 20.118], [6.054, 0.152, 24.548], [6.944, 5.665, 17.11], [10.0, 5.837, 20.272], [9.221, 2.658, 15.798], [7.218, 7.31, 18.334], [3.104, 8.044, 20.23], [0.25, 1.421, 15.958], [10.257, 8.194, 17.318], [7.802, 4.408, 23.656], [4.268, 4.144, 18.86], [6.333, 1.034, 22.244], [7.87, 4.86, 15.487], [3.973, 7.347, 13.204], [6.564, 2.847, 24.138], [9.195, 6.141, 23.668], [3.72, 1.036, 22.294], [3.921, 6.123, 24.179], [0.485, 6.286, 18.491], [2.596, 1.231, 23.941], [9.787, 0.58, 17.869], [0.99, 7.994, 19.555], [4.118, 7.804, 10.99], [2.108, 6.755, 14.411], [6.902, 2.298, 15.375], [0.616, 8.442, 14.661], [3.273, 8.093, 16.232], [3.22, 4.019, 16.92], [1.078, 5.628, 16.578], [1.294, 10.09, 16.667], [7.432, 9.226, 16.739], [7.111, 9.964, 10.153], [10.255, 5.664, 14.065], [5.648, 5.99, 14.081], [2.321, 2.876, 12.694], [0.232, 9.835, 12.66], [0.892, 0.75, 14.219], [6.973, 4.723, 18.974], [4.669, 8.337, 18.462], [3.794, 0.058, 16.365], [4.82, 6.057, 16.84]]}, "structure_after_r2SCAN": {"cell_angstrom": [10.5, 10.5, 30.0], "elements": "O O O Si O O O Si Si Si O O O O Si O O O O O O O O O O Si Si O O O Si Si O Si O O Si O O O Si Si Si O Si O O Si O O O O O O O O Si O Si O O Si Si O Si O Si Si O Si O O O Hf O O Hf O O Hf O O O Hf O O Hf Hf Hf O O Hf Hf O O O Hf Hf O O O O O O O Hf O Hf Hf Hf O O O O O O O Hf O O Hf O O Hf O Hf O O O Hf Hf O Hf O O O O O O O O Hf Hf O O Pm Pm Pm O O Pm O O Pm O O Pm O Pm O O O Pm O", "tags": "10011101101011011000001010011010111000100000101001110010001011000011011122122111111212222111221121222212211112121222111122112111111121211222212111111111111111111111", "positions_angstrom": [[8.992, 10.339, 15.509], [8.244, 7.063, 5.452], [1.873, 1.411, 7.271], [0.82, 3.342, 18.975], [1.054, 2.841, 17.448], [2.618, 6.326, 10.365], [1.326, 9.439, 7.54], [7.35, 5.781, 11.217], [9.679, 2.6, 9.863], [7.905, 9.722, 8.747], [2.495, 7.218, 18.351], [9.821, 8.393, 6.73], [6.046, 6.548, 11.787], [1.806, 2.613, 20.019], [4.308, 3.884, 6.66], [0.824, 3.65, 14.942], [4.917, 3.612, 10.816], [9.495, 9.501, 9.077], [7.973, 9.884, 5.537], [5.726, 4.216, 5.937], [7.394, 2.097, 5.804], [3.8, 10.243, 7.766], [3.021, 4.935, 14.429], [7.485, 3.846, 7.854], [7.379, 5.895, 9.59], [7.238, 3.66, 6.241], [0.405, 1.994, 7.021], [0.336, 2.444, 10.992], [8.746, 6.398, 11.759], [1.698, 5.361, 8.007], [-0.186, 9.475, 15.846], [2.68, 9.256, 8.388], [2.395, 3.769, 10.136], [1.395, 3.634, 11.387], [8.459, 1.689, 10.319], [7.784, 0.582, 7.867], [1.443, 4.853, 6.477], [3.001, 4.612, 5.966], [3.036, 2.441, 15.228], [8.394, 4.509, 5.462], [8.338, 4.94, 8.712], [3.43, 1.327, 7.661], [1.965, 6.646, 8.946], [0.536, 7.417, 9.003], [7.568, 0.672, 11.204], [4.382, 4.26, 8.264], [9.332, 4.171, 9.716], [0.031, 8.687, 8.133], [7.431, 8.528, 7.709], [2.624, 9.477, 10.004], [8.426, 10.426, 12.31], [5.578, 0.531, 15.63], [0.649, 3.451, 6.384], [0.347, 5.81, 5.673], [6.395, 1.633, 11.83], [4.195, 2.248, 6.573], [9.213, 5.822, 5.988], [9.158, 5.789, 7.615], [6.028, 3.237, 11.937], [9.852, 1.128, 6.14], [0.608, 7.591, 12.271], [2.29, 3.464, 14.205], [8.248, 0.815, 6.313], [3.086, 7.684, 8.328], [8.273, 8.459, 6.294], [10.147, 2.132, 8.416], [10.233, 6.241, 12.371], [3.882, 3.438, 9.6], [3.798, 1.894, 9.133], [3.558, 7.802, 17.197], [0.566, 4.959, 11.776], [7.316, 4.192, 11.612], [8.718, 1.69, 22.071], [4.795, 10.526, 22.772], [7.283, 3.111, 19.903], [3.521, 3.384, 23.969], [4.994, 6.847, 22.459], [9.8, 10.902, 20.076], [9.061, 8.59, 21.721], [3.001, 5.564, 20.082], [9.806, 3.277, 19.56], [8.571, 4.543, 21.791], [1.785, 6.977, 20.932], [2.414, 8.409, 23.715], [5.441, 4.206, 16.545], [0.626, 5.06, 22.276], [4.888, 3.314, 22.429], [7.348, 1.647, 23.607], [-0.043, 7.056, 22.259], [7.098, 10.277, 19.19], [5.603, 3.652, 13.435], [8.172, 1.492, 19.113], [2.174, 5.063, 23.578], [2.975, 10.364, 24.164], [6.36, 7.61, 15.375], [6.627, 7.766, 21.309], [10.056, 3.258, 22.536], [0.348, 10.232, 18.512], [5.594, 8.795, 23.26], [6.443, 6.634, 23.956], [3.381, 4.967, 21.933], [5.909, 5.032, 22.052], [4.12, 1.934, 18.084], [8.308, 10.168, 23.569], [0.72, 9.004, 22.806], [5.678, 3.442, 18.613], [6.936, 2.116, 17.613], [6.009, 8.676, 19.604], [9.652, 4.973, 15.693], [7.569, 8.268, 23.13], [1.313, 4.932, 18.956], [8.717, 3.317, 24.088], [2.272, 10.49, 19.046], [1.043, 3.393, 24.141], [1.145, 6.818, 24.02], [0.698, 1.401, 22.6], [4.469, 10.108, 20.503], [8.449, 4.872, 19.708], [4.671, 3.023, 20.376], [4.365, 7.116, 20.206], [9.806, 10.497, 22.007], [3.448, 8.437, 22.057], [9.266, 5.488, 17.743], [3.488, 1.457, 19.92], [5.732, 0.704, 24.346], [6.44, 6.137, 16.867], [9.716, 6.393, 20.148], [8.917, 3.039, 15.555], [6.854, 7.798, 18.036], [2.778, 8.598, 20.056], [-0.029, 1.829, 15.753], [10.067, 8.568, 17.209], [7.48, 4.96, 23.454], [4.017, 4.734, 18.649], [6.012, 1.585, 22.042], [7.663, 5.319, 15.499], [3.71, 7.483, 13.141], [6.242, 3.399, 23.937], [8.873, 6.693, 23.466], [3.398, 1.587, 22.093], [3.599, 6.675, 23.978], [0.27, 6.788, 18.394], [2.274, 1.783, 23.74], [9.52, 1.134, 17.678], [0.691, 8.571, 19.506], [3.993, 7.86, 10.994], [1.824, 7.089, 14.391], [6.622, 2.671, 15.384], [0.314, 8.765, 14.531], [2.858, 8.616, 16.011], [2.88, 4.42, 16.792], [0.934, 6.024, 16.432], [0.97, 10.527, 16.473], [7.018, 9.503, 16.369], [7.053, 10.0, 10.11], [10.114, 5.941, 13.979], [5.256, 6.081, 13.924], [2.252, 3.088, 12.648], [0.044, 9.985, 12.573], [0.49, 1.052, 14.034], [6.725, 5.249, 18.718], [4.384, 8.888, 18.116], [3.499, 0.486, 16.389], [4.321, 6.514, 16.58]]}, "notes_on_the_results": {"known_limit": "Where our DFT code holds a lanthanide's 4f shell in the core, it uses pslibrary's PAW files with an added f projector. That projector was set by agreement with VASP, so a repeat in VASP isn't wholly independent. "}, "run_times": ["melt and quench of 2 cells with the learned potential PET-MAD, 64 runs (164 atoms): 2,072 to 5,028 s each on 4 vCPUs (AMD EPYC, Intel Xeon).", "r²SCAN relaxation in our DFT code, 128 runs (164 atoms): 156 to 1,005 s each on 16 vCPUs (AMD EPYC, Intel Xeon).", "HSE06 single point in our DFT code, 4 runs (164 atoms): 430 to 716 s each on 16 vCPUs (AMD EPYC, Intel Xeon)."]}